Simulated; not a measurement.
{"formula": "BaMn2N3", "space_group": "Cmcm", "property": "magnetic ground state among collinear orders", "method": {"name": "r²SCAN", "program": "dft", "known_error": "On metals of V to Ni other than oxides and halides in our tests, it told rightly whether a magnet has a net moment or is an antiferromagnet in 82 of 96, made strong magnets' net moments 14% too large on average, and gave moments to 13 of 22 that have no magnetic order. Its competing phases and elements may have used any of our builds. Put on one zero, their energies agreed within 0.13 meV per atom in nine of ten, but about one magnetic run in fifty ended in another state."}, "notes": ["The moments are spins alone, and a site's is that within a sphere whose radius is about 0.4 of its atom's shortest bond.", "The polarisation is averaged over about 0.1 eV.", "Moments that are too large can reverse the polarisation's sign, as they do in iron.", "In our tests r²SCAN made most magnetic metals' net moments too large, a few by over half. A weak moment can be several times too large, and even a large one may not be real."], "caution": "Some of these results are doubtful; see the notes after them.", "values": {"magnetic_order": "ferrimagnetic", "kind_of_order_is_decided_in_this_method": false, "net_moment_μB_per_formula_unit": 0.4, "magnetisation_T": 0.05, "site_moments_μB": {"Mn": [1.9, -1.56]}, "spin_polarisation_at_fermi_level_percent": 17, "list_of_orders": [{"order": "spins opposed in all of the Mn–Mn pairs at 2.40 Å, all at 2.55 Å, none at 3.51 Å and half at 5.11 Å", "energy_meV_per_magnetic_atom": -257}, {"order": "the ground state's order (spins opposed in all of the Mn–Mn pairs at 2.40 Å, all at 2.55 Å, none at 3.51 Å and all at 5.11 Å)", "energy_meV_per_magnetic_atom": -255}, {"order": "spins opposed in all of the Mn–Mn pairs at 2.40 Å, all at 2.55 Å, none at 3.51 Å and none at 5.11 Å", "energy_meV_per_magnetic_atom": -253}, {"order": "spins opposed in all of the Mn–Mn pairs at 2.40 Å, none at 2.55 Å, all at 3.51 Å and none at 5.11 Å", "energy_meV_per_magnetic_atom": -148}, {"order": "parallel spins", "energy_meV_per_magnetic_atom": 0}]}, "structure": {"cell": {"a": 7.893, "b": 9.833, "c": 4.809}, "sites": [["Ba", "4c", 0, 0.1827, 0.25], ["Mn", "8e", 0.3383, 0, 0], ["N", "4c", 0, 0.5793, 0.25], ["N", "8g", 0.2176, 0.9064, 0.25]], "relaxed_in": "r²SCAN", "starting_structure": "a calculated one from the Alexandria database"}, "ground_state": {"method": "r²SCAN", "program": "dft", "energy_above_hull_meV_per_atom": 144}, "notes_on_the_results": {"notes": ["By their coarse meshes of k-points, the list's energies can be several meV off.", "The magnetic order is undecided, since the lowest states are too close to rank with confidence. One of them has opposed spins and no net moment, and the values are for another. Spins are opposed in all of the Mn–Mn pairs at 2.40 Å and in all at 2.55 Å.", "This is the lowest state found from 31 collinear starts. The list's distances and energies, per Mn, are from rougher runs with fewer k-points, on one structure close to the final one. With the two compared states relaxed and with the full k-points, this state lies 119 meV per Mn below parallel spins. The order that is lowest in the list ends 1.1 meV per Mn above this one. The list leaves out further states, from −57 up.", "In its magnetic order, a distortion shifts atoms by up to 0.02 Å, which is averaged out in the structure that is given.", "Without a U, r²SCAN may turn an insulating nitride with moments into a metal: in our tests HSE06 opened a gap of over 0.3 eV in 12 of 40 such metals."]}}